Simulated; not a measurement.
{"formula": "ReFeP", "space_group": "Pnma", "property": "magnetic ground state among collinear orders", "method": {"name": "r²SCAN", "program": "dft", "known_error": "On metals of V to Ni other than oxides and halides in our tests, it told rightly whether a magnet has a net moment or is an antiferromagnet in 82 of 96, made strong magnets' net moments 14% too large on average, and gave moments to 13 of 22 that have no magnetic order. Its competing phases and elements may have used one too. Put on one zero, their energies agreed within 0.13 meV per atom in nine of ten, but about one magnetic run in fifty ended in another state."}, "notes": ["The values leave out spin–orbit coupling.", "r²SCAN puts the magnetic metals Cr, Fe and Co too low in energy beside many of their compounds, so one that has been made can seem unstable, most of all where that element is among its competing phases."], "structure": {"cell": {"a": 5.712, "b": 3.745, "c": 6.518}, "sites": [["Re", "4c", 0.0325, 0.25, 0.1648], ["Fe", "4c", 0.1389, 0.25, 0.568], ["P", "4c", 0.2666, 0.25, 0.8787]], "relaxed_in": "r²SCAN", "starting_structure": "a calculated one from the Materials Cloud three-dimensional crystals database, as copied in the data set Massive Atomic Diversity"}, "values": {"magnetic_order": "none", "kind_of_order_is_decided_in_this_method": true, "net_moment_μB_per_formula_unit": 0.0}, "ground_state": {"method": "r²SCAN", "program": "dft", "energy_above_hull_meV_per_atom": 51}, "notes_on_the_results": {"notes": ["No lower state came from starting with parallel or opposed spins."]}}